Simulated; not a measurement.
{"material": "amorphous SiO₂/largely crystalline HfO₂ with an oxide layer of 75% Ti and 25% Ga", "family": "dipole layers between amorphous silica and largely crystalline hafnia", "design": {"dopant": "Ga", "codopant": "Ti", "share": 75}, "added_cations_1e14_per_cm2": {"Ga": 1.81, "Ti": 5.44}, "method": "Learned potentials made this structure. NEP89 quenched the two films, and PET-MAD relaxed them, and then, with every mass set to 25 u, melted the middle of the stack at 5000 K, held it at 3200 K for 4.5 ps, cooled it to 1400 K in 9 ps and then to 100 K, and relaxed it. r²SCAN at 500 eV (PAW, Γ point, dipole correction) then relaxed it for up to 12 steps, towards 0.12 eV/Å. Atoms tagged 0 stayed where the potentials put them, and those tagged 2 moved as one body. The undoped stacks' and crystalline oxides' values were calculated beforehand in the DFT code, with the same PAW files. A threshold shift is the vacuum step of a blank, which is the same stack with a layer of HfO₂, less this stack's.", "check_against_measurements": "This method missed its check: for six elements, differences between mean shifts were 0.32 V off, where 0.25 was allowed and predicting no change gives 0.44. That supports a large change's direction, and not its size. The other quantities are unchecked. No measured shift was compared for Ga. Measured with Ti alone, in other stacks: about +0.25 V for 1 nm of its oxide (Maeng et al., Applied Physics Letters 96, 082905, 2010).", "limits": "There is no silicon channel, gate metal or fixed charge, and the layer was put at the interface by hand. The potentials have no explicit long-range electrostatics. PET-MAD's energies favour large dipoles more than r²SCAN's do, so it probably exaggerates differences between layers. The slab's free faces can set its gap. The melt's height is fixed by an assumed volume for each oxide, which the added thickness mostly repeats.", "note": "This is one small glass. Its step scatters from glass to glass by 0.6 to 1.2 V, depending on the layer, so only the mean of many is a prediction. A state's shares are as the DFT code divides it among the atoms, and another division would give other shares.", "zero_of_the_shifts": "The blank only adds HfO₂ to HfO₂, which should shift nothing, yet its vacuum step lies 0.26 ± 0.05 V from that of the stack with no layer, for an unknown cause. So the zero of these shifts is unsure by about that much, and those from the blank were mostly more negative than the measured ones.", "threshold_shift_of_all_cells_V": {"mean": 0.003, "standard_error": 0.065, "cells": 126, "mean_from_the_stack_with_no_layer": 0.259}, "r2SCAN": {"vacuum_step_hafnia_less_silica_eV": -0.505, "slab_gap_eV": 2.226, "highest_filled_state_shares": {"O": 0.96, "Si": 0.0, "Hf": 0.04, "Ti": 0.0, "Ga": 0.0}, "lowest_empty_state_shares": {"O": 0.2, "Si": 0.0, "Hf": 0.03, "Ti": 0.76, "Ga": 0.01}, "threshold_shift_V": -1.054, "largest_force_left_eV_per_angstrom": 0.222, "dopants": {"Ga": {"effective_coordination_number": 4.78, "oxygen_bond_angstrom": 1.914, "share_of_its_oxygens_on_Si": 0.3, "share_of_its_oxygens_on_Hf": 0.5}, "Ti": {"effective_coordination_number": 4.34, "oxygen_bond_angstrom": 1.872, "share_of_its_oxygens_on_Si": 0.33, "share_of_its_oxygens_on_Hf": 0.58}}, "Si_O_Si_bridges": 43, "oxygens_on_one_Si": 10, "O_O_bonds": 0}, "structure_from_the_learned_potentials": {"cell_angstrom": [10.5, 10.5, 29.0], "elements": "O O Si O O O O Si Si O O Si O O O Si O O Si Si Si O O Si O O O Si O O Si Si O O O O O Si Si O O O Si Si O O Si O O Si O O O O O O O O O Si O Si Si O O O O Si Si O O Si O Hf O Hf O Hf Hf O O Hf Hf O O O O Hf O O O O O O O Hf O Hf O Hf O Hf O O Hf O O Hf O O O Hf O Hf O O O O O Hf O O O Hf O O O O Hf Hf O Hf Hf Hf O O O Hf O O O O O Hf O Ti O O Ga O O Ti O Ga Ti O O O O O O O Ti Ti O Ti O", "tags": "01110100010100111001001000001100110001001010111011101010000110101111011111221112112122221122211211111212211122222222111112111212122112122221122211111111111111111111111", "positions_angstrom": [[2.293, 9.936, 7.315], [8.635, 1.132, 11.495], [7.675, 7.94, 10.887], [2.442, 5.142, 10.973], [10.026, 10.475, 7.521], [5.977, 9.749, 15.139], [7.614, 9.796, 6.212], [3.198, 8.731, 6.721], [0.568, 2.601, 8.789], [6.58, 10.446, 10.992], [9.346, 1.275, 5.424], [3.873, 9.603, 12.046], [1.461, 1.271, 8.796], [9.196, 4.045, 5.555], [6.58, 4.19, 9.919], [6.41, 5.775, 9.88], [8.89, 8.632, 10.081], [6.15, 9.936, 8.368], [1.002, 10.329, 8.215], [7.121, 1.062, 12.004], [3.392, 6.002, 7.597], [3.493, 7.612, 7.874], [4.212, 1.519, 18.76], [0.441, 7.893, 5.921], [5.853, 1.203, 6.406], [0.282, 7.858, 7.562], [1.754, 5.787, 7.664], [6.083, 5.442, 6.863], [6.26, 8.167, 10.113], [4.2, 9.831, 10.445], [0.398, 6.431, 8.373], [9.341, 2.633, 6.344], [7.738, 6.326, 10.656], [4.08, 3.08, 10.413], [2.081, 8.043, 5.649], [0.166, 2.857, 7.247], [4.703, 9.292, 6.239], [3.017, 4.144, 9.817], [6.062, 10.117, 6.751], [10.09, 9.16, 5.34], [6.212, 2.344, 11.629], [6.029, 2.026, 8.867], [4.817, 6.555, 12.313], [9.2, 10.286, 6.115], [0.847, 9.443, 9.598], [1.649, 3.706, 9.156], [1.373, 0.112, 13.26], [9.614, 5.577, 7.777], [0.548, 1.148, 12.348], [5.693, 2.892, 10.204], [10.137, 2.62, 10.148], [6.267, 6.156, 8.306], [3.724, 5.546, 13.067], [4.55, 5.86, 6.396], [2.276, 9.715, 12.265], [10.116, 6.56, 5.409], [7.469, 5.895, 6.09], [5.995, 3.833, 6.867], [8.076, 2.392, 7.324], [5.724, 9.672, 9.889], [4.281, 8.051, 12.38], [9.087, 5.544, 6.2], [9.89, 2.094, 11.683], [3.85, 4.76, 8.567], [7.555, 8.403, 12.417], [1.172, 6.178, 13.174], [5.074, 6.022, 10.822], [2.192, 5.112, 12.554], [6.465, 2.39, 7.349], [7.205, 0.941, 13.618], [0.374, 6.829, 9.914], [10.461, 8.363, 10.383], [4.971, 4.191, 17.998], [7.94, 8.782, 19.099], [4.678, 0.551, 21.651], [8.17, 1.813, 23.23], [4.596, 7.105, 18.103], [0.846, 8.658, 19.328], [3.058, 3.349, 17.956], [6.416, 2.964, 23.659], [7.219, 2.211, 18.619], [4.426, 0.747, 15.039], [9.916, 4.399, 22.127], [8.024, 5.133, 17.564], [4.677, 5.801, 21.645], [9.923, 0.523, 23.604], [1.166, 0.556, 21.646], [4.672, 7.061, 23.227], [3.044, 4.74, 19.838], [9.069, 7.42, 14.425], [9.925, 8.214, 23.657], [8.173, 8.529, 21.844], [4.674, 8.528, 21.838], [6.551, 9.887, 20.018], [0.883, 7.455, 15.662], [4.67, 1.813, 23.23], [6.784, 9.57, 17.602], [4.936, 5.681, 19.43], [9.153, 7.891, 17.264], [6.84, 3.421, 17.087], [8.935, 10.232, 15.765], [1.167, 1.814, 23.229], [6.102, 4.523, 15.545], [1.166, 3.28, 21.837], [1.169, 7.064, 23.224], [2.526, 9.677, 19.739], [6.886, 7.228, 15.753], [1.051, 5.461, 19.482], [6.426, 0.523, 23.601], [4.669, 3.275, 21.835], [2.919, 5.771, 23.589], [9.922, 9.651, 22.13], [8.165, 5.807, 21.646], [2.918, 4.394, 22.125], [8.167, 3.28, 21.839], [1.161, 5.804, 21.644], [0.533, 2.856, 15.375], [6.546, 4.622, 20.016], [10.026, 6.902, 19.588], [8.311, 5.543, 19.59], [3.918, 9.972, 16.723], [2.92, 8.211, 23.655], [0.586, 9.543, 14.251], [5.996, 0.739, 18.611], [9.939, 4.363, 19.947], [6.42, 5.771, 23.603], [3.093, 4.594, 15.674], [6.42, 8.213, 23.66], [2.365, 6.475, 16.552], [6.425, 9.646, 22.133], [8.178, 0.556, 21.648], [2.591, 0.422, 18.137], [5.216, 8.338, 16.573], [6.418, 4.398, 22.129], [5.943, 1.5, 16.417], [9.917, 2.965, 23.657], [2.92, 0.522, 23.597], [8.171, 7.061, 23.231], [2.919, 2.963, 23.655], [7.012, 7.097, 19.376], [9.667, 9.553, 19.888], [1.172, 8.531, 21.833], [9.916, 5.772, 23.599], [2.923, 9.647, 22.13], [9.524, 3.207, 12.833], [8.516, 6.493, 16.257], [3.094, 1.99, 16.403], [1.582, 4.765, 17.643], [10.352, 9.107, 16.16], [0.929, 9.7, 17.566], [2.332, 0.972, 14.283], [0.236, 7.675, 13.68], [6.004, 6.198, 13.365], [7.232, 7.484, 13.904], [7.418, 0.528, 15.383], [0.032, 8.298, 11.998], [4.385, 2.797, 14.298], [8.168, 2.514, 15.701], [4.539, 0.086, 13.117], [3.876, 7.274, 15.56], [1.723, 2.089, 18.65], [1.954, 3.666, 13.19], [2.226, 2.84, 14.829], [9.44, 3.41, 14.684], [9.259, 5.074, 15.257], [4.673, 4.548, 14.585], [1.847, 7.119, 18.451]]}, "structure_after_r2SCAN": {"cell_angstrom": [10.5, 10.5, 29.0], "elements": "O O Si O O O O Si Si O O Si O O O Si O O Si Si Si O O Si O O O Si O O Si Si O O O O O Si Si O O O Si Si O O Si O O Si O O O O O O O O O Si O Si Si O O O O Si Si O O Si O Hf O Hf O Hf Hf O O Hf Hf O O O O Hf O O O O O O O Hf O Hf O Hf O Hf O O Hf O O Hf O O O Hf O Hf O O O O O Hf O O O Hf O O O O Hf Hf O Hf Hf Hf O O O Hf O O O O O Hf O Ti O O Ga O O Ti O Ga Ti O O O O O O O Ti Ti O Ti O", "tags": "01110100010100111001001000001100110001001010111011101010000110101111011111221112112122221122211211111212211122222222111112111212122112122221122211111111111111111111111", "positions_angstrom": [[2.293, 9.936, 7.315], [8.675, 1.203, 11.858], [7.802, 7.957, 10.857], [2.565, 5.248, 10.916], [10.026, 10.475, 7.521], [6.57, 9.397, 14.923], [7.614, 9.796, 6.212], [3.198, 8.731, 6.721], [0.568, 2.601, 8.789], [6.7, 10.566, 10.967], [9.346, 1.275, 5.424], [3.925, 9.55, 11.918], [1.461, 1.271, 8.796], [9.196, 4.045, 5.555], [6.687, 4.171, 9.862], [6.534, 5.759, 9.857], [8.99, 8.652, 10.007], [6.15, 9.936, 8.368], [1.002, 10.329, 8.215], [7.102, 1.127, 12.114], [3.392, 6.002, 7.597], [3.493, 7.612, 7.874], [4.627, 1.676, 18.549], [0.441, 7.893, 5.921], [5.853, 1.203, 6.406], [0.282, 7.858, 7.562], [1.754, 5.787, 7.664], [6.083, 5.442, 6.863], [6.362, 8.221, 10.154], [4.309, 9.866, 10.369], [0.398, 6.431, 8.373], [9.341, 2.633, 6.344], [7.87, 6.348, 10.572], [4.129, 3.112, 10.415], [2.081, 8.043, 5.649], [0.166, 2.857, 7.247], [4.703, 9.292, 6.239], [3.042, 4.151, 9.82], [6.062, 10.117, 6.751], [10.09, 9.16, 5.34], [6.26, 2.422, 11.635], [6.029, 2.026, 8.867], [4.963, 6.614, 12.29], [9.2, 10.286, 6.115], [0.938, 9.424, 9.571], [1.629, 3.697, 9.257], [1.541, 0.164, 13.124], [9.614, 5.577, 7.777], [0.651, 1.198, 12.287], [5.742, 2.918, 10.192], [10.061, 2.527, 10.098], [6.267, 6.156, 8.306], [3.928, 5.534, 13.017], [4.55, 5.86, 6.396], [2.354, 9.809, 12.045], [10.116, 6.56, 5.409], [7.469, 5.895, 6.09], [5.995, 3.833, 6.867], [8.076, 2.392, 7.324], [5.85, 9.727, 9.908], [4.167, 7.982, 12.232], [9.087, 5.544, 6.2], [9.953, 2.136, 11.692], [3.85, 4.76, 8.567], [7.761, 8.479, 12.35], [1.377, 6.174, 13.171], [5.252, 6.003, 10.839], [2.391, 5.142, 12.499], [6.465, 2.39, 7.349], [6.932, 1.045, 13.747], [0.414, 6.808, 9.91], [10.541, 8.357, 10.343], [5.421, 4.297, 17.704], [8.577, 9.024, 18.8], [5.249, 0.586, 21.402], [8.741, 1.848, 22.981], [5.333, 7.346, 18.277], [1.481, 8.62, 19.131], [3.515, 3.354, 17.669], [6.987, 2.999, 23.41], [7.629, 2.323, 18.454], [4.914, 0.825, 14.776], [10.487, 4.433, 21.878], [8.495, 5.158, 17.37], [5.248, 5.836, 21.396], [10.494, 0.557, 23.355], [1.738, 0.591, 21.397], [5.243, 7.095, 22.978], [3.552, 4.693, 19.6], [9.207, 7.579, 14.34], [10.496, 8.248, 23.408], [8.744, 8.564, 21.594], [5.246, 8.562, 21.589], [7.062, 9.939, 19.734], [1.122, 7.489, 15.49], [5.242, 1.848, 22.981], [7.391, 9.901, 17.272], [5.386, 5.66, 19.244], [9.567, 8.082, 17.055], [7.288, 3.526, 16.904], [9.437, 10.441, 15.634], [1.738, 1.848, 22.98], [6.526, 4.412, 15.223], [1.738, 3.315, 21.588], [1.74, 7.099, 22.974], [3.133, 9.689, 19.495], [7.188, 7.107, 15.827], [1.58, 5.427, 19.271], [6.998, 0.557, 23.352], [5.241, 3.31, 21.586], [3.49, 5.806, 23.34], [10.494, 9.685, 21.881], [8.737, 5.841, 21.397], [3.489, 4.429, 21.876], [8.738, 3.314, 21.59], [1.732, 5.839, 21.394], [0.896, 2.886, 15.272], [7.078, 4.762, 19.763], [10.683, 6.908, 19.322], [8.878, 5.652, 19.353], [4.494, 10.035, 16.539], [3.491, 8.246, 23.406], [0.85, 9.551, 14.124], [6.413, 0.867, 18.457], [10.462, 4.391, 19.724], [6.992, 5.806, 23.354], [3.476, 4.508, 15.527], [6.991, 8.247, 23.411], [2.557, 6.366, 16.27], [6.997, 9.681, 21.884], [8.749, 0.59, 21.399], [3.076, 0.464, 17.9], [5.589, 8.291, 16.57], [6.99, 4.432, 21.88], [6.342, 1.528, 16.284], [10.489, 3.0, 23.408], [3.491, 0.556, 23.348], [8.743, 7.096, 22.982], [3.49, 2.997, 23.406], [7.854, 7.308, 19.108], [10.324, 9.576, 19.653], [1.743, 8.565, 21.584], [10.488, 5.807, 23.35], [3.494, 9.681, 21.881], [9.791, 3.373, 12.737], [8.901, 6.603, 16.093], [3.548, 1.943, 16.144], [1.944, 4.721, 17.426], [10.785, 9.21, 16.026], [1.479, 9.687, 17.364], [2.594, 0.974, 14.082], [0.383, 7.678, 13.609], [6.132, 6.475, 13.387], [7.29, 7.883, 13.973], [7.78, 0.42, 15.49], [0.166, 8.306, 11.944], [4.67, 2.784, 14.022], [8.585, 2.575, 15.565], [4.72, -0.12, 13.028], [4.212, 7.209, 15.688], [2.146, 2.105, 18.335], [2.196, 3.655, 13.036], [2.544, 2.779, 14.63], [9.815, 3.514, 14.592], [9.726, 5.21, 15.105], [5.022, 4.507, 14.402], [2.457, 7.077, 18.156]]}, "run_times": ["melt and quench of 2 cells with the learned potential PET-MAD, 64 runs (167 atoms): 2,525 to 5,817 s each on 4 vCPUs (AMD EPYC, Intel Xeon).", "r²SCAN relaxation, 128 runs (167 atoms): 104 to 1,191 s each on 16 vCPUs (AMD EPYC, Intel Xeon).", "HSE06 single point, 4 runs (167 atoms): 773 to 1,158 s each on 16 vCPUs (Intel Xeon)."]}